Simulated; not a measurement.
{"formula": "Er2OS2", "space_group": "P2_1/c", "property": "dielectric response", "method": {"name": "r²SCAN perturbation theory, at 0 K", "program": "our DFT code", "known_error": "In our tests against measurements, in r²SCAN, electronic permittivities of main-group and closed-shell compounds were typically 4% too high (65 crystals), and static ones under 20 were 4% off (85, mostly measured at room temperature); in oxides with 4f in the core, three electronic ones were within 7% and four static ones under 30 were 1 to 22% off."}, "notes": ["The indices and the reflectance, at normal incidence, hold well below the gap and above the vibrations, and the polarisability is by Clausius and Mossotti's relation. A single permittivity is a mean over directions, and the single index and the reflectance follow from the mean electronic permittivity. The principal indices are listed lowest first, and the birefringence is their spread.", "Tensors have x along a and y in the plane of a and b, and a Born tensor is that of the atom at its site's listed position, with a row for each direction of the field. An element's sites are numbered in the structure's order.", "The listed frequencies are harmonic, at Γ and transverse, with each degenerate set given once. Stability away from Γ wasn't calculated.", "The remaining notes are on the crystal's structure and ground state.", "Er is calculated as trivalent, with its 4f electrons held in the core, so their moment and levels are left out. Its PAW file is pslibrary's, regenerated with an added f projector that was set by agreement with VASP.", "The gap in r²SCAN is usually too narrow, but the 4f levels that are left out, above all Pr's and Tb's, can really lie inside a wide gap, and make the real one narrower still."], "caution": "Some of these results are doubtful; see the notes after them.", "structure": {"cell": {"a": 8.181, "b": 6.801, "c": 6.789, "beta": 99.55}, "sites": [["Er", "4e", 0.0753, 0.1453, 0.3236], ["Er", "4e", 0.3608, 0.5534, 0.2501], ["O", "4e", 0.1164, 0.087, 0.6499], ["S", "4e", 0.1809, 0.6321, 0.5786], ["S", "4e", 0.4242, 0.2227, 0.4694]], "relaxed_in": "r²SCAN", "starting_structure": "a calculated one from the Materials Project"}, "values": {"static_permittivity": 16.4, "electronic_permittivity": 5.78, "ionic_permittivity": 10.6, "refractive_index": 2.4, "principal_refractive_indices": [2.35, 2.426, 2.437], "birefringence": 0.087, "reflectance_below_the_gap": 0.17, "electronic_polarisability_Å3_per_formula_unit": 13.7, "static_permittivity_tensor": [[16.8, 0, 0.1], [0, 15.5, 0], [0.1, 0, 16.7]], "electronic_permittivity_tensor": [[5.75, 0, -0.21], [0, 5.89, 0], [-0.21, 0, 5.71]], "born_charges_e": [{"site": "Er1", "mean": 3.94, "tensor": [[4.0, 0.15, -0.27], [0.1, 3.87, -0.01], [-0.13, 0, 3.97]]}, {"site": "Er2", "mean": 3.83, "tensor": [[3.76, -0.06, -0.08], [0.12, 4.1, -0.02], [-0.11, -0.11, 3.62]]}, {"site": "O", "mean": -2.88, "tensor": [[-2.96, 0.17, 0.08], [0.19, -2.9, 0.13], [-0.04, 0.11, -2.78]]}, {"site": "S1", "mean": -2.48, "tensor": [[-2.53, -0.17, 0.38], [-0.18, -2.43, -0.19], [0.28, -0.17, -2.49]]}, {"site": "S2", "mean": -2.41, "tensor": [[-2.27, -0.22, -0.1], [-0.12, -2.64, 0.18], [0, 0.36, -2.32]]}], "infrared_active_frequencies_cm-1": [66, 82, 95, 104, 113, 125, 141, 156, 158, 174, 184, 192, 206, 212, 223, 235, 242, 245, 267, 285, 311, 394, 407, 436, 445, 476, 478], "permittivity_that_each_adds": [0.05, 0.17, 0.0, 0.09, 0.01, 0.04, 1.12, 1.47, 0.0, 0.14, 0.0, 1.67, 1.45, 1.01, 1.07, 0.4, 0.05, 0.5, 0.0, 0.06, 0.08, 0.23, 0.4, 0.14, 0.34, 0.05, 0.04], "other_optical_frequencies_cm-1": [67, 79, 80, 96, 101, 107, 119, 121, 131, 142, 152, 180, 194, 195, 207, 224, 227, 246, 246, 274, 288, 288, 293, 319, 401, 401, 428, 436, 492, 538], "highest_polar_longitudinal_frequency_cm-1": 509}, "ground_state": {"method": "r²SCAN", "program": "our DFT code", "energy_above_hull_meV_per_atom": 16, "magnetic_order_without_4f_moments": "none"}, "notes_on_the_results": {"notes": ["The k-mesh may be coarse for the vibrations. It wasn't refined further, since a small error in their forces would change the static permittivity by under 4%.", "Of the 10.6 that the ions add to the mean permittivity, 1.67 comes from the vibration at 192 cm⁻¹ (kinetic energy 83% S and 14% Er), 1.47 from that at 156 cm⁻¹ (51% S and 47% Er) and 1.45 from that at 206 cm⁻¹ (88% S and 11% Er). The lowest vibration that adds 0.1 or more is at 82 cm⁻¹ (91% Er), and adds 0.17. The polar vibrations' mean frequency, weighted by what each adds and taken over inverse squares, is 185 cm⁻¹.", "The lowest optical vibration's kinetic energy is 88% Er and 11% S, and the highest one's 98% O.", "The structure's symmetry forbids piezoelectricity."]}, "run_times": {"this_property": ["Our DFT code, r²SCAN DFPT Γ-point phonons, permittivity and Born charges with their ground state (20 atoms, 30 k-points, 96-point k-mesh for the field's response in a reduced basis): 7.8 min on 16 vCPUs (AMD EPYC)."]}}